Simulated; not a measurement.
{"formula": "SrTaO2N", "space_group": "Cc", "property": "relaxed structure and formation energy", "method": {"name": "r²SCAN", "program": "dft", "known_error": "On oxides and halides in our tests, it missed measured formation enthalpies by 0.07 eV per atom and volumes by 1% on average. Its competing phases and elements may have used one too. Put on one zero, their energies agreed within 0.13 meV per atom in nine of ten, but about one magnetic run in fifty ended in another state."}, "notes": ["A learned potential took the relaxation's first steps, and DFT finished it. No distortion of lower symmetry was looked for, except any that an order of spins or orbitals brings, so the crystal may be unstable against one.", "The values with spin–orbit coupling rest on a further run, with no atom moved. All the others leave it out.", "The hull is built from a list of measured and predicted phases of these elements, in the same method. Most of those were relaxed by a learned potential and then loosely by DFT, which in a few left the potential's cell as it was.", "In our tests the cohesive energies of 22 transition metals missed by 0.4 eV per atom on average, and a compound carries its elements' errors in proportion.", "A label such as O1 counts that element's sites, in the structure's order.", "The formation energy is relative to fcc Sr (ferromagnetic in r²SCAN, unlike the real metal; the moments lower that metal by about 8 meV per Sr atom), bcc Ta, O₂ molecules and N₂ molecules.", "The gap in r²SCAN is typically 20 to 30% too narrow, by our tests."], "structure": {"cell": {"a": 9.792, "b": 5.763, "c": 5.744, "beta": 125.68}, "sites": [["Sr", "4a", 0, 0.2493, 0], ["Ta", "4a", 0.2479, 0.2666, 0.7511], ["O", "4a", 0.2151, 0.0046, 0.4352], ["O", "4a", 0.4929, 0.1993, 0.971], ["N", "4a", 0.267, 0.4959, 0.0048]], "relaxed_in": "r²SCAN", "before_relaxation": {"source": "a calculated one from the Open Quantum Materials Database", "space_group": "P1", "cell": {"a": 5.676, "b": 5.685, "c": 5.695, "alpha": 119.48, "beta": 91.07, "gamma": 119.07}, "sites": [["Sr", "1a", 0, 0, 0], ["Sr", "1a", 0.5002, 0.0003, 0.4983], ["Ta", "1a", 0.2656, 0.5198, 0.7515], ["Ta", "1a", 0.7344, 0.488, 0.2517], ["O", "1a", 0.049, 0.5298, 0.4704], ["O", "1a", 0.4429, 0.4384, 0.985], ["O", "1a", 0.9528, 0.4591, 0.9325], ["O", "1a", 0.9836, 0.9824, 0.4387], ["N", "1a", 0.5097, 0.989, 0.0128], ["N", "1a", 0.5331, 0.5057, 0.5196]]}}, "values": {"formation_energy_eV_per_atom": -2.677, "energy_above_hull_meV_per_atom": 0, "cohesive_energy_eV_per_atom": 6.72, "band_gap_eV": 1.66, "gap_is_direct": true, "least_direct_gap_eV": 1.66, "density_g_per_cm3": 7.94, "volume_Å3_per_atom": 13.16, "magnetic_order": "none", "formation_energy_with_spin_orbit_eV_per_atom": -2.674, "band_gap_with_spin_orbit_eV": 1.6, "least_direct_gap_with_spin_orbit_eV": 1.6, "dimensions_of_bonding": 3, "is_polar": true, "nearest_neighbours_Å": {"Ta–N": 1.89, "Ta–O": 1.99, "Sr–O": 2.56}, "neighbours": {"Sr": "8 O at 2.56 to 3.17 Å and 4 N at 2.72 to 2.96 Å [SrO₈N₄ cuboctahedron]", "Ta": "2 N at 1.89 and 2.05 Å and 4 O at 1.99 to 2.23 Å [TaN₂O₄ octahedron, uneven bonds, angles 84 to 96°]", "O1": "2 Ta at 2.02 and 2.23 Å (163° apart) and 4 Sr at 2.56 to 3.15 Å", "O2": "2 Ta at 1.99 and 2.04 Å (161° apart) and 4 Sr at 2.60 to 3.17 Å", "N": "2 Ta at 1.89 and 2.05 Å (171° apart) and 4 Sr at 2.72 to 2.96 Å"}, "shortest_distances_of_other_pairs_Å": {"Sr–Ta": 3.42, "Ta–Ta": 3.94, "Sr–Sr": 3.98}, "lowest_mixture_of_other_formulas": [{"formula": "Sr2TaO3N", "space_group": "Cmcm", "share_of_atoms": 0.467, "formation_energy_eV_per_atom": -2.794, "structure_is_from": "OQMD"}, {"formula": "Sr5Ta4O15", "space_group": "P-3c1", "share_of_atoms": 0.32, "formation_energy_eV_per_atom": -3.329, "structure_is_from": "the Materials Project"}, {"formula": "Ta3N5", "space_group": "Cmcm", "share_of_atoms": 0.213, "formation_energy_eV_per_atom": -1.274, "structure_is_from": "the Materials Project"}], "energy_above_that_mixture_meV_per_atom": -36}, "measured": ["Measured on SrTaO2N (alloy, I4/mcm): band gap 2.11 eV.", "Measured on SrTaO2N (perovskite, I4/mcm): optical gap 2.1 eV (powder, 298 K, diffuse reflectance onset).", "Measured on SrTaO2N (I4/mcm): optical gap 2.1 eV (powder, diffuse reflectance onset)."], "notes_on_the_results": {"notes": ["The crystal's relaxation began in space group P1 with 10 atoms in the primitive cell, and ended within 0.03 Å of the higher symmetry of space group Cc.", "Through its 8 O and 4 N, Sr shares faces with 6 Sr and 8 Ta, and corners with 12 Sr. Through its 4 O and 2 N, Ta shares faces with 8 Sr, and corners with 6 Ta (Ta–N/O–Ta 161 to 171°).", "Another structure of this formula, one from the Materials Project in space group Pmc2_1, is level with the crystal, and has nearly the same volume.", "No moments survive from a start with parallel spins.", "The band gap is direct, at Γ."]}, "run_times": {"relaxation_and_ground_state": ["The learned potential PET-MAD, first guess at the structure, which DFT may not use (10 atoms): 17 s on 4 vCPUs (AMD EPYC).", "r²SCAN single point, 2 runs (10 atoms): 9 s (48 k-points) and 17 s (4×4×4 k-mesh, spin-polarised) on 4 vCPUs (AMD EPYC).", "r²SCAN relaxation, 2 runs (10 atoms): 13 s (4×4×4 k-mesh, 10 steps) and 15 s (7×7×7 k-mesh, 3 steps) on 16 vCPUs (AMD EPYC).", "r²SCAN single point with band energies (10 atoms, 4×4×4 k-mesh, bands at 258 k-points): 12 s on 16 vCPUs (AMD EPYC).", "r²SCAN single point with band energies (10 atoms, 4×4×4 k-mesh, bands at 8 k-points): 11 s on 4 vCPUs (AMD EPYC).", "r²SCAN+SOC single point with band energies (10 atoms, 48 k-points, bands at 14 k-points): 11 s on 16 vCPUs (AMD EPYC).", "Together these used 17 vCPU-minutes."]}}